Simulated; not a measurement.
{"formula": "BiHfNbO6", "space_group": "P4_2nm", "property": "spin–orbit splittings at the band edges", "method": {"name": "r²SCAN with spin–orbit coupling", "program": "dft", "known_error": "In our tests on 11 semiconductors with no atom heavier than tellurium, r²SCAN's split-off energies were typically 5% under the measured ones (in Carrier and Wei, arXiv:cond-mat/0403409), while its gaps are usually too narrow, and its spin splittings have had only one test against measurement (Sakano et al., arXiv:1205.3005)."}, "notes": ["The bands, and so the gap, were made self-consistent with spin–orbit coupling, with no atom moved.", "Coordinates of k are in the reciprocal axes of the conventional cell.", "The remaining notes are on the crystal's structure and ground state.", "With spin–orbit coupling a gap in r²SCAN is usually too narrow, so it needn't be nearer the real one than the gap without."], "structure": {"cell": {"a": 4.957, "c": 9.88}, "sites": [["Bi", "2a", 0, 0, 0], ["Hf", "2a", 0, 0, 0.3297], ["Nb", "2a", 0, 0, 0.6647], ["O", "4c", 0.1744, 0.1744, 0.5005], ["O", "4c", 0.2033, 0.2033, 0.8012], ["O", "4c", 0.2127, 0.2127, 0.1791]], "relaxed_in": "r²SCAN", "starting_structure": "a calculated one from the Alexandria database"}, "values": {"r²SCAN_gap_without_the_coupling_eV": 2.67, "r²SCAN_gap_with_the_coupling_eV": 2.54, "valence_top_at": "near k = (0.38, 0, 0)", "conduction_bottom_at": "near k = (0.5, 0.08, 0.5)", "valence_spin_splitting_meV": 15, "conduction_spin_splitting_meV": 95, "conduction_spin_splitting_coefficient_α_eV_Å": 0.64}, "ground_state": {"method": "r²SCAN", "program": "dft", "energy_above_hull_meV_per_atom": 93, "magnetic_order": "none"}, "notes_on_the_results": {"notes": ["Without the coupling, neither edge is a threefold level that lies clear of the other bands, so no split-off energy is given.", "Spins at the valence edge: the band's two branches lie 15 meV apart. The edge lies 0.158 Å⁻¹ from X, where time reversal makes them meet, and 141 meV higher than the band there. That is more than the splitting, so the edge has been moved by something else, and no linear coefficient describes it.", "Spins at the conduction edge: the band's two branches lie 95 meV apart. The edge lies 0.106 Å⁻¹ from R, where time reversal makes them meet, and 29 meV lower than the band there. Near R they part by 2αk, with a linear coefficient α of 0.64 eV Å along [0 1 0] and next to nothing across it. The spins keep mostly to one axis, along [1 0 0]. Their component along it makes up 100% of their squared length, with each direction of k weighted by its splitting squared. The points that are equivalent to it, or nearly, have other axes, and over them all the share is 50%. Rashba's pattern makes up 50% of the spins' squared length, with the same weights.", "The remaining notes are on the crystal's structure and ground state.", "Without spin–orbit coupling, a wide gap in r²SCAN of an oxide of Bi is typically within about 10% of the measured edge of absorption."]}, "run_times": {"this_property": ["r²SCAN+SOC single point with band energies (18 atoms, 75 k-points, with a search for the band edges over many further k-points): 46 s on 16 vCPUs (AMD EPYC)."]}}